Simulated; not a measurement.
{"formula": "Ba3Sr2In2", "space_group": "R-3m", "property": "relaxed structure and formation energy", "method": {"name": "r²SCAN", "program": "dft", "known_error": "On alloys and other crystals with few anions or none in our tests, it missed measured formation enthalpies by 0.05 eV per atom and volumes by 1.5% on average. Its competing phases and elements may have used one too. Put on one zero, their energies agreed within 0.13 meV per atom in nine of ten, but about one magnetic run in fifty ended in another state."}, "notes": ["A learned potential took the relaxation's first steps, and DFT finished it. No distortion of lower symmetry was looked for, except any that an order of spins or orbitals brings, so the crystal may be unstable against one.", "The hull is built from a list of measured and predicted phases of these elements, in the same method. Most of those were relaxed by a learned potential and then loosely by DFT, which in a few left the potential's cell as it was.", "The states at the Fermi level are averaged over about 0.1 eV.", "A label such as Ba1 counts that element's sites, in the structure's order.", "Our list of phases has no other structure of this formula, so none was compared.", "r²SCAN can give a metal moments that are too large, or that the real one lacks, and can choose the wrong order."], "structure": {"cell": {"a": 5.956, "c": 29.505}, "sites": [["Ba", "3a", 0, 0, 0], ["Ba", "6c", 0, 0, 0.1365], ["Sr", "6c", 0, 0, 0.3913], ["In", "6c", 0, 0, 0.2615]], "relaxed_in": "r²SCAN", "before_relaxation": {"source": "a calculated one from the Alexandria database", "space_group": "R-3m", "cell": {"a": 5.988, "c": 29.628}, "sites": [["Ba", "3a", 0, 0, 0], ["Ba", "6c", 0, 0, 0.1359], ["Sr", "6c", 0, 0, 0.3914], ["In", "6c", 0, 0, 0.261]]}}, "values": {"formation_energy_eV_per_atom": -0.367, "energy_above_hull_meV_per_atom": 28, "cohesive_energy_eV_per_atom": 2.44, "band_gap_eV": 0.0, "states_at_fermi_level_per_eV_per_atom": 0.8, "unenhanced_sommerfeld_coefficient_mJ_per_K2_per_mol_of_atoms": 1.89, "density_g_per_cm3": 4.49, "volume_Å3_per_atom": 43.16, "magnetic_order": "ferromagnetic", "kind_of_order_is_decided_in_this_method": true, "net_moment_μB_per_formula_unit": 0.19, "dimensions_of_bonding": 3, "is_polar": false, "nearest_neighbours_Å": {"Sr–In": 3.46, "Ba–In": 3.69, "Ba–Sr": 3.84}, "neighbours": {"Ba1": "6 Sr at 3.84 Å, 2 Ba at 4.03 Å and 6 In at 4.04 Å", "Ba2": "4 In (1 at 3.69 and 3 at 3.93 Å), 4 Ba (3 at 3.87 and 1 at 4.03 Å) and 3 Sr at 4.15 Å", "Sr": "4 In (3 at 3.46 and 1 at 3.83 Å) and 6 Ba (3 at 3.84 and 3 at 4.15 Å)", "In": "4 Sr (3 at 3.46 and 1 at 3.83 Å) and 7 Ba (1 at 3.69, 3 at 3.93 and 3 at 4.04 Å)"}, "lowest_mixture_of_other_formulas": [{"formula": "Ba28In11", "space_group": "Imm2", "share_of_atoms": 0.585, "formation_energy_eV_per_atom": -0.395, "structure_is_by_analogy": true}, {"formula": "Sr28In11", "space_group": "Imm2", "share_of_atoms": 0.398, "formation_energy_eV_per_atom": -0.388, "structure_is_from": "the Materials Project"}, {"formula": "BaIn", "space_group": "Cmcm", "share_of_atoms": 0.017, "formation_energy_eV_per_atom": -0.579, "structure_is_from": "the Materials Project"}], "energy_above_that_mixture_meV_per_atom": 28}, "notes_on_the_results": {"notes": ["The formation energy is relative to bcc Ba, fcc Sr (ferromagnetic in r²SCAN, unlike the real metal; the moments lower it by about 8 meV per atom) and tetragonal In.", "The relaxed crystal is itself among the listed phases, one from Alexandria."]}, "run_times": {"relaxation_and_ground_state": ["The learned potential PET-MAD, first guess at the structure, which DFT may not use (7 atoms): 9 s on 4 vCPUs (Intel Xeon).", "r²SCAN single point, 8 runs (7 atoms): from 9 s (108 k-points, light settings) to 29 s (108 k-points, spin-polarised, light settings) on 4 vCPUs (AMD EPYC), summing to 2.4 min.", "r²SCAN single point, 3 runs (14 atoms, spin-polarised, light settings): from 14 s (54 k-points) to 27 s (100 k-points) on 16 vCPUs (AMD EPYC), summing to 57 s.", "r²SCAN relaxation, 4 runs (7 atoms): from 15 s (338 k-points, 5 steps) to 26 s (338 k-points, spin-polarised, 4 steps) on 16 vCPUs (AMD EPYC), summing to 83 s.", "r²SCAN single point with band energies (7 atoms, 338 k-points, bands at 98 k-points, spin-polarised): 22 s on 16 vCPUs (AMD EPYC).", "Together these used 53 vCPU-minutes."]}}